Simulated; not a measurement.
{"film": "amorphous InGaZnO₄", "defect": "one H in an oxygen vacancy", "method": "Plane-wave PAW DFT in VASP 6.6.1, with the potentials In_d, Ga_d_GW, Zn, O and H, at 450 eV, in a periodic amorphous cell of about 72 metal atoms, made self-consistent at the one k-point (¼, ¼, ¼). Each run begins with a rough one in PBEsol, which in a charged cell gives a BRMIX warning, as it starts from neutral atoms. Every run is a single point at a structure that r²SCAN relaxed in our DFT code, in a cell that a learned potential had quenched. A defect's structure is a minimum from a search about one site. It needn't be the lowest there, nor its charge the stable one. The cell has one defect for about 100 O, and a uniform background cancels any charge. Its O are matched to the perfect film's by the least movement, which also names any vacant site, and a distance from the defect is from the nearest of that site and its H. r²SCAN and LAK are meta-GGAs, and HSE06 is a screened hybrid. A shift is a core electron's binding energy, as XPS sees it, less its element's mean in the perfect cell. An initial-state shift has no hole, and is that of the depth of r²SCAN's 1s level, for the metals too. A shift with the hole comes from the cost in total energy of taking an electron from one atom's O 1s, In 3d, Ga 2p or Zn 2p shell and out of the cell, while the valence electrons relax, without spin, and the atoms and the other core electrons are held. That cost less the 1s level's depth is set against its mean over eight O, or two atoms of that metal, drawn at random from the perfect cell, and the difference is added to the initial-state shift. A defect's cell is aligned with the perfect one on the levels of the half of the atoms that lie furthest from the defect. The atoms described are any hydroxyl's O, the nearest metal to any H on metal and, where electrons are trapped, the nearby metal or pair of metals whose spheres gain most s electrons in r²SCAN. Beside an H, those must also match the metals that hold the electrons in our DFT code. If that leaves no O or no metal, the most changed one is added, which is that within 4 Å whose 1s level the defect moves most, up or down. In, Ga and Zn count as bonded to O within 2.65, 2.35 and 2.5 Å, and to H within 2.45, 2.2 and 2.25, and H to O within 1.3.", "film's_making": "The film is modelled by 8 cubic, periodic and stoichiometric cells of 168 atoms, with no surface and no hydrogen of their own. A learned potential cooled each from a melt, at 10 K/ps from 1,900 to 700 K, at no pressure. r²SCAN relaxed the cells to zero pressure, though a cube keeps a shear stress of about 1 GPa, and aged them: it put a vacancy (neutral, and +2) or a proton at each O, or a hydride beside each metal atom, relaxed, undid that and relaxed again, and kept any form that was over 0.04 eV lower with no O–O or metal–metal bond. A wider search can still find lower ones. A sputtered or ALD film isn't made so, and its structure may differ.", "known_errors": "An initial-state shift can have the wrong sign beside a defect: in our first 450 or so defects, r²SCAN's hole added 0.4 to 1.0 eV at a hydroxyl, and took 0.3 to 1.0 eV from a metal with trapped electrons, 0.2 ± 0.1 from a hydride's metal and 0.1 ± 0.2 from an O beside a vacancy. Beside a charged defect that was alone, with no free carriers, the shifts would be roughly 0.2 eV higher for each positive charge and lower for each negative one, which can be 100% of them, and that isn't added. The few drawn atoms leave the zero of the shifts with a hole unsure by about 0.04 eV, or 8% of a shift of 0.5 eV. In five defects' cells, a cutoff of 600 eV or four k-points moved r²SCAN's shifts by at most 0.01 eV, or 2% of their mean size. Between gases, such shifts were within about 5% of those of PySCF with all electrons, though each metal had only two or three gases. No larger cell was tried, and no second code has repeated a film.", "lab_check": "Against hydroxyls' measured O 1s shifts in eight crystalline hydroxides and oxyhydroxides, r²SCAN's were 14% (0.16 eV) off on average, mostly too small, which passes our bar of 25%. LAK's and HSE06's were 12% off. In amorphous InGaZnO₄, ZnGa₂O₄ and ZnAl₂O₄, seven separations of O 1s from a metal's line, less the same in that metal's own oxide, were 92% (0.23 eV) off in r²SCAN, which misses that bar, though the sources themselves scatter by 0.1 to 0.3 eV. The shifts of metal–metal bonds in GaSe and InSe had the right sign and were 33% too small, but are too few for a test. No shift at a vacancy or a hydride was checked.", "series": "XPS shifts: single H atoms in oxygen vacancies in amorphous InGaZnO₄", "cell": {"name": "cell 2, site 134", "atoms_with_no_defect": "In24 Ga24 Zn24 O96", "side_Å": 12.93, "film's_density_g/cm³": 5.84}, "charge": "−1", "hydrogen_is": "H on metal", "metals_about_the_vacant_site_in_the_perfect_film": "In3Zn", "atoms_within_4_Å_of_the_defect_or_described_below,_by_their_numbers_in_this_cell,_xyz_in_Å": "the vacant site: -0.09 0.05 0.87; H 167: 0.00 0.00 0.00; Zn 54: 1.50 0.00 -0.84; In 0: -1.35 -1.35 -0.13; O 88: 0.60 2.01 2.18; In 16: -0.15 2.45 0.33; O 106: 0.81 1.89 -1.44; O 80: 0.48 -2.53 0.14; O 151: -2.65 -0.28 1.20; In 9: 0.91 0.43 3.46; O 96: -1.99 1.93 -0.50; O 81: -1.73 -0.55 -2.19; Zn 70: -0.60 1.12 -2.56; O 161: 2.90 0.59 0.32; O 133: 1.80 -1.30 2.73; Ga 45: 0.71 -2.65 1.94; O 156: -1.20 0.30 3.75; O 90: -1.09 -2.49 2.33; O 137: 2.20 -1.50 -1.88; In 14: -2.52 -1.18 3.26; Ga 46: -3.58 0.97 0.21; Zn 67: 1.24 -3.36 -1.40; O 149: 0.53 -0.13 -3.89; O 119: -2.75 -2.86 -0.29; In 22: 3.79 -0.89 1.46", "about_this_form": ["A wider search in r²SCAN has since found a lower form at this site and charge.", "In r²SCAN this form's highest filled level lies over the conduction edge or within 0.3 eV of it, so in a larger cell the band may take its electrons.", "Its H is bonded as at charge +1, and metals nearby trap the two further electrons. Except in Ga-rich films with no In, such forms nearly always lie over their site's form at +1 in HSE06, even with the Fermi level at the conduction edge.", "The film doesn't go back once this defect is undone, so its changes include a lasting rearrangement."], "atoms": [{"line": "O 1s of atom 133", "is": "the most changed O within 4 Å", "neighbours_(and_how_many_O_each_metal_has)": "Ga at 1.91 Å (4 O), In at 2.08 Å (5 O), Zn at 2.19 Å (4 O), In at 2.38 Å (3 O)", "from_the_defect_Å": 2.98, "in_the_perfect_film": "Ga at 1.86 Å (4 O), Zn at 1.99 Å (4 O), In at 2.02 Å (5 O)", "moved_from_there_Å": 0.26, "initial-state_shift_in_r²SCAN_eV": 0.74, "of_which_the_change_from_the_perfect_film_eV": 0.72, "shift_with_the_hole_eV": {"r²SCAN": 0.59, "LAK": 0.58, "HSE06": 0.59}}, {"line": "Zn 2p of atom 54", "is": "the nearest metal to an H on metal", "neighbours": "O at 1.90, 1.96 and 2.10 Å; H at 1.72 Å; nearest metal Zn at 2.94 Å", "from_the_defect_Å": 1.72, "in_the_perfect_film": "O at 1.91, 2.00, 2.05 and 2.13 Å; nearest metal Ga at 3.07 Å", "moved_from_there_Å": 0.84, "initial-state_shift_in_r²SCAN_eV": 0.67, "of_which_the_change_from_the_perfect_film_eV": 0.69, "shift_with_the_hole_eV": {"r²SCAN": 0.25, "LAK": 0.24, "HSE06": 0.22}}, {"line": "In 3d of atom 22", "is": "a metal with a share of the trapped electrons", "neighbours": "O at 2.07, 2.18 and 2.38 Å; nearest metal Ga at 2.81 Å", "from_the_defect_Å": 4.03, "in_the_perfect_film": "O at 2.09, 2.13, 2.16, 2.18, 2.20 and 2.38 Å; nearest metal Zn at 3.03 Å", "moved_from_there_Å": 2.94, "s_electrons_gained_in_r²SCAN": 0.32, "initial-state_shift_in_r²SCAN_eV": 0.16, "of_which_the_change_from_the_perfect_film_eV": 0.27, "shift_with_the_hole_eV": {"r²SCAN": -0.48, "LAK": -0.49, "HSE06": -0.53}}], "other_atoms_within_4_Å": {"columns": "the atom (and its neighbours), its distance from the defect in Å, its initial-state shift in r²SCAN, and the change in that from the perfect film, in eV", "rows": ["In 0 (4 O and 1 H, was 6 O) 1.91 0.35 0.43", "O 88 (In3, was In4) 2.45 -0.34 -0.62", "In 16 (4 O, was 5 O) 2.45 0.33 0.32", "O 106 (InGaZn2, was InGaZn) 2.51 0.26 0.48", "O 80 (InGaZn, was InGaZn2) 2.58 -0.16 -0.25", "O 151 (In2Ga) 2.60 -0.13 0.27", "In 9 (5 O) 2.81 0.48 0.20", "O 96 (InGa2) 2.82 0.25 0.13", "O 81 (In2GaZn) 2.84 0.52 0.04", "Zn 70 (4 O) 2.86 0.66 0.27", "O 161 (InGaZn) 2.97 -0.29 0.10", "Ga 45 (4 O) 3.02 0.12 0.16", "O 156 (In3) 3.10 -0.40 -0.29", "O 90 (In2Ga, was In3Ga) 3.10 0.06 -0.06", "O 137 (GaZn3) 3.26 0.33 0.07", "In 14 (6 O) 3.63 0.13 0.10", "Ga 46 (5 O) 3.67 0.32 0.21", "Zn 67 (4 O) 3.85 -0.10 -0.06", "O 149 (InGaZn2) 3.93 0.58 -0.01", "O 119 (In2Zn) 3.98 -0.35 0.17"]}, "initial-state_shifts_in_r²SCAN_of_the_cell's_95_O": {"mean_change_from_the_perfect_film_of_the_13_within_4_Å_eV": 0.06, "greatest_eV": {"here": 0.74, "at_the_same_sites_in_the_perfect_film": 0.64}, "number_over_+0.8_eV": {"here": 0, "at_the_same_sites_in_the_perfect_film": 0}}, "rough_addition_to_the_shifts_beside_the_defect_if_it_were_alone,_with_no_background_or_free_carriers,_as_a_point_charge_in_the_film's_calculated_static_permittivity_eV": -0.2, "mean_seconds_for_one_hole_on_16_vCPUs,_with_the_last_two_starting_from_r²SCAN's_orbitals": {"the start in PBEsol": 305, "r²SCAN": 559, "LAK": 636, "HSE06": 2995}, "run_times": ["r²SCAN ground state, with core levels and field gradients, in VASP, 2 runs (168 atoms): 607 to 1,333 s each on 16 vCPUs (AMD EPYC).", "single points with a core hole in r²SCAN, then LAK, then HSE06, in VASP, 3 runs (168 atoms): 2,306 to 6,771 s each on 16 vCPUs (AMD EPYC, Intel Xeon).", "LAK ground state, with core levels and field gradients, in VASP (168 atoms): 796 s on 16 vCPUs (AMD EPYC).", "HSE06 ground state, with core levels and field gradients, in VASP (168 atoms): 2,136 s on 16 vCPUs (AMD EPYC)."]}